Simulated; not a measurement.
{"formula": "Rb2B10O14(OH)4·H2O", "space_group": "P-1", "property": "spin–orbit splittings at the band edges", "method": {"name": "r²SCAN with spin–orbit coupling", "program": "dft", "known_error": "In our tests on 11 semiconductors with no atom heavier than tellurium, r²SCAN's split-off energies were typically 5% under the measured ones (in Carrier and Wei, arXiv:cond-mat/0403409), while its gaps are usually too narrow, and its spin splittings have had only one test against measurement (Sakano et al., arXiv:1205.3005)."}, "notes": ["The bands, and so the gap, were made self-consistent with spin–orbit coupling, with no atom moved.", "The crystal has an inversion, which with time reversal keeps every level twofold, so no band's spins are split.", "Coordinates of k are in the reciprocal axes of the conventional cell.", "The remaining notes are on the crystal's structure and ground state.", "The gap in r²SCAN is typically 20 to 30% too narrow, by our tests."], "caution": "The crystal's structure or ground state is in some doubt; see the notes after the results.", "values": {"r²SCAN_gap_without_the_coupling_eV": 6.59, "r²SCAN_gap_with_the_coupling_eV": 6.59, "valence_top_at": "near k = (0.42, 0, −0.17)", "conduction_bottom_at": "Γ", "valence_spin_splitting_meV": 0, "valence_spin_splitting_coefficient_α_eV_Å": 0, "conduction_spin_splitting_meV": 0, "conduction_spin_splitting_coefficient_α_eV_Å": 0}, "structure": {"cell": {"a": 7.607, "b": 9.252, "c": 12.003, "alpha": 99.04, "beta": 106.35, "gamma": 91.24}, "sites": [["Rb", "2i", 0.0135, 0.4514, 0.2431], ["Rb", "2i", 0.4113, 0.2302, 0.7103], ["H", "2i", 0.0616, 0.8107, 0.5951], ["H", "2i", 0.0966, 0.9424, 0.7826], ["H", "2i", 0.1302, 0.3808, 0.5021], ["H", "2i", 0.2356, 0.1113, 0.1298], ["H", "2i", 0.2375, 0.8215, 0.7809], ["H", "2i", 0.3608, 0.9175, 0.0262], ["B", "2i", 0.0793, 0.8357, 0.4354], ["B", "2i", 0.0822, 0.1455, 0.972], ["B", "2i", 0.0962, 0.8361, 0.2329], ["B", "2i", 0.1331, 0.6707, 0.0588], ["B", "2i", 0.2732, 0.0191, 0.4025], ["B", "2i", 0.318, 0.554, 0.5606], ["B", "2i", 0.3229, 0.454, 0.0578], ["B", "2i", 0.4563, 0.2479, 0.4006], ["B", "2i", 0.4925, 0.7454, 0.9717], ["B", "2i", 0.4985, 0.6454, 0.7672], ["O", "2i", 0.0065, 0.7411, 0.9814], ["O", "2i", 0.0163, 0.7838, 0.3182], ["O", "2i", 0.0158, 0.7665, 0.51], ["O", "2i", 0.0495, 0.1053, 0.8546], ["O", "2i", 0.1179, 0.8503, 0.7369], ["O", "2i", 0.1749, 0.7122, 0.176], ["O", "2i", 0.2012, 0.9585, 0.4801], ["O", "2i", 0.2001, 0.4531, 0.4769], ["O", "2i", 0.2092, 0.0744, 0.0459], ["O", "2i", 0.2054, 0.5523, 0.006], ["O", "2i", 0.2411, 0.9539, 0.2894], ["O", "2i", 0.3464, 0.556, 0.6779], ["O", "2i", 0.3729, 0.4543, 0.1745], ["O", "2i", 0.3833, 0.1459, 0.4503], ["O", "2i", 0.3828, 0.3528, 0.9812], ["O", "2i", 0.4041, 0.2558, 0.2844], ["O", "2i", 0.4093, 0.6552, 0.5194], ["O", "2i", 0.4236, 0.7369, 0.8536], ["O", "2i", 0.444, 0.8436, 0.0532]], "relaxed_in": "r²SCAN", "starting_structure": "a calculated one from the Materials Project"}, "ground_state": {"method": "r²SCAN", "program": "dft", "energy_above_hull_meV_per_atom": 0, "magnetic_order": "none"}, "notes_on_the_results": {"notes": ["Without the coupling, neither edge is a threefold level that lies clear of the other bands, so no split-off energy is given.", "The remaining notes are on the crystal's structure and ground state.", "The crystal's relaxation moved far from the starting structure."]}, "run_times": {"this_property": ["r²SCAN+SOC single point with band energies (74 atoms, 12 k-points, with a search for the band edges over many further k-points): 55 s on 16 vCPUs (AMD EPYC)."]}}